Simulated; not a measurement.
{"formula": "Y3ZnAl3Sn2", "space_group": "P-62m", "property": "electric field gradients and quadrupole couplings", "method": {"name": "r²SCAN", "program": "dft", "known_error": "In our tests on 74 crystals, 83 quadrupole couplings of various elements lay typically 10% from the measured ones, and within 25% four times in five, though small ones can be far off."}, "notes": ["The gradients are for atoms at rest. Vzz is the tensor's principal value of largest size. A coupling is the size of eQVzz/h, for the isotope's tabulated quadrupole moment Q (Stone, IAEA, INDC(NDS)-0833, 2021).", "Spin–orbit coupling is left out, which can move the gradients at and beside Sn. In our tests it moved some heavy elements' by next to nothing, and Bi's in Bi₂Se₃ by over half."], "caution": "Some of these results are doubtful; see the notes after them.", "values": {"sites": {"Y": {"Vzz_1e21_V_per_m2": 2.08, "asymmetry": 0.32}, "Zn": {"Vzz_1e21_V_per_m2": -1.41, "asymmetry": 0.0, "isotope": "67Zn", "quadrupole_coupling_size_MHz": 4.17, "highest_NQR_line_MHz": 1.25}, "Al": {"Vzz_1e21_V_per_m2": 1.01, "asymmetry": 0.16, "Vzz_axis": "at right angles to c", "isotope": "27Al", "quadrupole_coupling_size_MHz": 3.56, "highest_NQR_line_MHz": 1.06}, "Sn": {"Vzz_1e21_V_per_m2": -13.6, "asymmetry": 0.0}}}, "structure": {"cell": {"a": 7.349, "c": 4.266}, "sites": [["Y", "3f", 0.3867, 0, 0], ["Zn", "1a", 0, 0, 0], ["Al", "3g", 0.7706, 0, 0.5], ["Sn", "2d", "1/3", "2/3", 0.5]], "relaxed_in": "r²SCAN", "starting_structure": "a calculated one from the Alexandria database"}, "ground_state": {"method": "r²SCAN", "program": "dft", "energy_above_hull_meV_per_atom": 40, "magnetic_order": "none"}, "notes_on_the_results": {"notes": ["By Löwdin's projections, Al's p orbital along the axis of Vzz holds 0.72 electrons, and the two across it 0.84 each on average. These counts move charge from anions to cations, so they compare only between sites with like neighbours, and to about 0.03 electron. In our tests an imbalance of under 0.2 electron followed the gradient poorly.", "At Y, Zn and Sn, a coarser mesh of k-points may change the gradient by up to a quarter, or by 0.04 × 10²¹ V/m² where it is small."]}, "run_times": {"this_property": ["r²SCAN single point with electric field gradients (9 atoms, 2,299 k-points): 13 s on 16 vCPUs (AMD EPYC).", "r²SCAN single point with electric field gradients (9 atoms, 1,215 k-points): 27 s on 4 vCPUs (AMD EPYC).", "r²SCAN single point (9 atoms, 588 k-points): 24 s on 4 vCPUs (AMD EPYC).", "Together these used 6.9 vCPU-minutes."]}}